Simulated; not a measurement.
{"formula": "Zr5Si3Sb", "space_group": "P6_3/mcm", "property": "optical response and colour of a metal", "method": {"name": "r²SCAN", "program": "dft", "known_error": "In our tests on 21 metals, its reflectance near 633 nm missed the measured one by 4 percentage points in the median, but by 19 to 28 in copper, TiN and AuAl₂, and in an earlier test by 38 in VN."}, "notes": ["The spectrum is that of independent particles, without local fields or spin–orbit coupling. The free electrons' damping isn't calculated, but taken as 0.1 eV. The transitions between bands are smeared by 0.1 eV, and their lifetimes, which would smooth peaks and dips, are left out.", "A reflectance is a flat surface's at normal incidence, and the colour is that of its mirror reflection in daylight. They and ε are means over polarisations. The film is free-standing and has that mean ε, and the sunlight is AM1.5G. The sphere is far smaller than the wavelength, and a value for a range is a mean over photon energy. The dip is the lowest clear local minimum from 390 to 750 nm, and its place is only rough.", "The lowest plasmon is taken as the first energy at which ε₁ rises through zero with an ε₂ under 2, or under 5 if that zero is sharp. The strongest peak of energy loss can lie far higher. Over 8 eV ε₁ often grazes zero, so the plasmon can be many eV wide, and another zero could have counted. Its energy hasn't been tested against measurement."], "caution": "The crystal's structure or ground state is in some doubt; see the notes after the results.", "structure": {"cell": {"a": 8.38, "c": 5.785}, "sites": [["Zr", "4d", "1/3", "2/3", 0], ["Zr", "6g", 0.2892, 0, 0.25], ["Si", "6g", 0.611, 0, 0.25], ["Sb", "2b", 0, 0, 0]], "relaxed_in": "r²SCAN", "starting_structure": "a guess, made by putting other elements into a known structure and scaling its cell"}, "values": {"unscreened_plasma_energy_of_free_electrons_eV": 2.74, "least_unscreened_plasma_energy_over_polarisations_eV": 2.15, "polarisation_of_plasmon_and_onset": "along c", "lowest_plasmon_eV": 17.01, "interband_onset_eV": null, "reflectance_percent": {"450 nm": 46, "550 nm": 48, "633 nm": 55, "650 nm": 56}, "permittivity_at_633_nm": {"ε1": 0.5, "ε2": 22}, "dip_in_reflectance": {"wavelength_nm": 480, "reflectance_percent": 44}, "interband_ε2": {"0.5 eV": 42, "0.75 eV": 41, "1 eV": 35, "1.25 eV": 29, "1.5 eV": 26, "2 eV": 21, "3 eV": 15, "5 eV": 12}, "colour_CIELAB": {"L*": 76, "a*": 5, "b*": 5, "C*": 7}, "sunlight_absorbed_by_an_opaque_piece_percent": 46, "daylight_through_a_10_nm_film_percent": 26, "width_of_hyperbolic_range_eV": 0.0, "absorption_of_a_small_sphere_in_water_um2_per_um3": {"400 to 700 nm": 13, "700 to 1350 nm": 4.5}, "mean_interband_ε2_from_800_to_2500_nm": 35}, "ground_state": {"method": "r²SCAN", "program": "dft", "energy_above_hull_meV_per_atom": 214, "magnetic_order": "none"}, "notes_on_the_results": {"notes": ["The free electrons' plasma energy is 2.74 eV (2.1 across c and 3.7 along c). The plasmon is given for light polarised along c, where the crystal conducts best. That polarisation's ε₁ first rises through zero at 1.35 eV, but with an ε₂ of 28 that is too damped to count as a plasmon. The lowest zero that is sharp, or has little loss, is the plasmon at 17.01 eV.", "For light polarised along c, the ε₂ of the transitions between bands is already over 1 at 0.3 eV, the lowest energy that is looked at, so no onset is given. A clear window, in which it stays under 1 just above the plasmon, is looked for only where the plasmon lies under 5 eV.", "At 633 nm, by axis, ε is 1.6 + 24i across c and −1.7 + 19i along c.", "The absorption of a small sphere of it in water has no strong, clear peak between 0.5 and 5 eV, but rises to 43 μm² per μm³ by 5 eV. The sphere's plasmon needs ε₁ near −3.5 and a small ε₂.", "From 0.39 eV to 1.34 eV, ε₁ is negative for one polarisation and positive for another, and that is the widest of several such stretches. But to count as hyperbolic it has to be larger in size than ε₂ in both, and no such range is 0.05 eV wide. Within that stretch it comes nearest at 0.54 eV, where ε is 18 + 46i across c and −22 + 50i along c.", "The remaining notes are on the crystal's structure and ground state.", "The crystal's relaxation moved far from the starting structure."]}, "run_times": {"this_property": ["r²SCAN single point with independent-particle optics (18 atoms, 216 k-points, 240 bands, k·p interpolation between the k-points): 2.8 min on 4 vCPUs (AMD EPYC)."]}}